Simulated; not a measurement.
{"material": "amorphous SiO₂/largely crystalline HfO₂ with an oxide layer of 50% Al and 50% Be, at 3.6×10¹⁴ cations/cm²", "family": "thinner and thicker dipole layers between amorphous silica and largely crystalline hafnia", "design": {"dopant": "Be", "codopant": "Al", "share": 50, "cations": 4}, "added_cations_1e14_per_cm2": {"Al": 1.81, "Be": 1.81}, "method": "Learned potentials made this structure. NEP89 quenched the two films, and PET-MAD relaxed them, and then, with every mass set to 25 u, melted the middle of the stack at 5000 K, held it at 3200 K for 4.5 ps, cooled it to 1400 K in 9 ps and then to 100 K, and relaxed it. r²SCAN at 500 eV (PAW, Γ point, dipole correction) then relaxed it for up to 12 steps, towards 0.12 eV/Å. Atoms tagged 0 stayed where the potentials put them, and those tagged 2 moved as one body. The undoped stacks' and crystalline oxides' values were calculated beforehand in the DFT code, with the same PAW files. A threshold shift is the vacuum step of a blank, which is the same stack with a layer of HfO₂, less this stack's. The blank's layer has as many cations as this one. What HSE06 adds to the blank is taken from a blank with eight. No cell was tested for whether bonds still join the silica to the hafnia.", "check_against_measurements": "At this dose the method failed its check. With La, Al and Y, mean shifts from the blank were 0.165 V off, where predicting no shift gives 0.166, though the three came out in the measured order. From the stack with no layer, which wasn't the check's zero, they were 0.05 V off. The measured values were interpolated or scaled from other doses, and the other elements and quantities are unchecked at this one. Measured with Al alone, in other stacks: +40 mV for each 10¹⁴/cm² (Suarez-Segovia et al., IEEE Electron Device Letters), and +0.12 V for 0.56 nm of its oxide (Zheng et al., IEEE Transactions on Electron Devices, 2022). No measured shift was compared for Be.", "limits": "There is no silicon channel, gate metal or fixed charge, and the layer was put at the interface by hand. The potentials have no explicit long-range electrostatics. PET-MAD's energies favour large dipoles more than r²SCAN's do, so it probably exaggerates differences between layers. The slab's free faces can set its gap. The melt's height is fixed by an assumed volume for each oxide, which the added thickness mostly repeats.", "note": "This is one small glass. Its step scatters from glass to glass by 0.6 to 1.2 V, depending on the layer, so only the mean of many is a prediction. A state's shares are as the DFT code divides it among the atoms, and another division would give other shares.", "zero_of_the_shifts": "The blank only adds HfO₂ to HfO₂, which should shift nothing, yet its vacuum step lies 0.21 ± 0.05 V from that of the stack with no layer, for an unknown cause. So the zero of these shifts is unsure by about that much, and those from the blank were mostly more negative than the measured ones.", "threshold_shift_of_all_cells_V": {"mean": 0.135, "standard_error": 0.071, "cells": 126, "mean_from_the_stack_with_no_layer": 0.341}, "r2SCAN": {"vacuum_step_hafnia_less_silica_eV": -0.481, "slab_gap_eV": 4.454, "highest_filled_state_shares": {"O": 0.95, "Si": 0.0, "Hf": 0.05, "Al": 0.0, "Be": 0.0}, "lowest_empty_state_shares": {"O": 0.36, "Si": 0.01, "Hf": 0.62, "Al": 0.0, "Be": 0.01}, "threshold_shift_V": -0.79, "largest_force_left_eV_per_angstrom": 0.062, "dopants": {"Al": {"effective_coordination_number": 3.91, "oxygen_bond_angstrom": 1.787, "share_of_its_oxygens_on_Si": 0.25, "share_of_its_oxygens_on_Hf": 0.88}, "Be": {"effective_coordination_number": 2.89, "oxygen_bond_angstrom": 1.559, "share_of_its_oxygens_on_Si": 0.67, "share_of_its_oxygens_on_Hf": 0.67}}, "Si_O_Si_bridges": 43, "oxygens_on_one_Si": 10, "O_O_bonds": 0}, "structure_from_the_learned_potentials": {"cell_angstrom": [10.5, 10.5, 27.0], "elements": "O Si O O O Si Si Si Si O O Si O O O O Si O O O O O O Si O Si O O O O O Si O O O O Si O O Si O O Si O Si Si O O O Si Si Si Si O Si Si O Si O O O Si Si O O O O O O O O O O Hf O O O Hf Hf Hf O O O Hf O O O O Hf Hf Hf Hf O Hf Hf O O O O O Hf Hf O O O Hf Hf Hf O O O O O O O Hf O O O O O O O Hf O O Hf Hf Hf O O Hf O O O O Hf O O O O O O Hf O Al O Be O Be O O Al", "tags": "100111011111110000011000110101110111101010111000010100011101000001110001222211122121211111112122112221212221222211121112211212122111221122112212111111111", "positions_angstrom": [[4.63, 7.456, 11.276], [4.524, 10.298, 5.774], [1.972, 4.996, 6.32], [3.302, 10.435, 9.765], [1.79, 4.479, 10.9], [4.292, 0.222, 12.83], [3.104, 3.962, 6.891], [2.087, 6.042, 14.043], [5.639, 8.664, 10.947], [0.689, 8.861, 10.238], [2.067, 7.577, 14.591], [0.016, 10.296, 10.761], [3.645, 1.361, 11.9], [7.651, 3.419, 10.644], [4.598, 0.019, 7.412], [3.506, 0.895, 5.111], [0.924, 6.164, 6.786], [7.426, 4.479, 6.168], [9.435, 8.549, 8.484], [0.688, 5.528, 13.26], [5.479, 9.864, 12.024], [1.912, 10.171, 6.716], [0.801, 6.593, 8.355], [9.848, 1.529, 6.119], [3.248, 6.012, 12.931], [8.169, 6.806, 11.125], [3.828, 8.836, 5.55], [8.214, 1.618, 12.355], [4.62, 3.964, 6.224], [10.1, 3.503, 11.935], [4.334, 4.853, 10.808], [10.486, 7.672, 9.329], [3.237, 8.404, 8.069], [4.874, 0.802, 14.204], [8.481, 6.668, 12.705], [5.911, 5.839, 12.838], [2.752, 1.212, 10.565], [7.57, 10.186, 7.368], [7.995, 4.145, 13.23], [2.565, 8.672, 6.595], [10.052, 10.278, 12.314], [9.697, 3.078, 6.525], [8.499, 3.162, 12.019], [7.186, 8.174, 11.307], [4.554, 5.981, 11.972], [2.15, 1.126, 5.994], [9.974, 0.565, 7.432], [9.91, 5.659, 6.402], [6.497, 2.114, 6.755], [3.12, 4.164, 9.952], [7.138, 0.727, 6.184], [8.936, 0.493, 13.299], [8.919, 4.444, 6.874], [8.658, 4.427, 8.492], [4.135, 9.626, 8.697], [7.342, 4.458, 9.431], [5.491, 9.093, 9.417], [1.059, 4.105, 12.33], [6.092, 4.233, 8.37], [1.158, 0.964, 10.681], [2.488, 2.455, 6.89], [8.942, 10.105, 8.25], [6.124, 3.7, 6.826], [1.508, 7.546, 6.112], [8.492, 1.073, 5.339], [7.194, 5.88, 10.215], [9.195, 0.132, 9.804], [1.468, 0.876, 17.615], [3.309, 4.565, 8.356], [6.03, 0.002, 5.238], [0.724, 1.404, 5.262], [3.107, 2.561, 9.782], [3.499, 2.551, 20.071], [5.249, 3.668, 20.352], [0.002, 5.078, 19.87], [5.242, 5.039, 21.821], [1.668, 3.815, 18.215], [6.996, 0.18, 17.705], [7.148, 4.986, 17.735], [7.002, 1.085, 21.462], [6.999, 10.328, 19.88], [8.554, 9.213, 18.347], [1.748, 10.288, 21.834], [5.144, 2.223, 15.556], [6.996, 7.802, 20.062], [7.023, 1.888, 16.356], [1.996, 8.945, 18.319], [10.47, 9.034, 16.758], [1.631, 7.804, 16.722], [3.217, 0.078, 17.808], [0.011, 5.027, 17.659], [8.931, 2.467, 16.201], [3.487, 5.079, 19.87], [9.187, 5.448, 14.604], [8.752, 3.666, 20.355], [8.745, 5.041, 21.822], [10.269, 3.989, 15.791], [5.243, 4.179, 18.003], [8.754, 10.289, 21.832], [5.249, 10.289, 21.835], [5.246, 8.919, 20.362], [3.29, 4.799, 17.482], [3.496, 10.327, 19.878], [4.96, 1.02, 17.348], [0.001, 2.552, 20.073], [3.492, 6.33, 21.456], [1.749, 3.669, 20.358], [8.709, 7.873, 16.865], [0.0, 10.329, 19.874], [10.495, 7.803, 20.066], [5.253, 2.232, 21.881], [1.741, 7.482, 21.885], [8.803, 3.704, 18.154], [5.23, 9.209, 18.27], [3.371, 3.087, 16.049], [3.5, 1.082, 21.462], [3.829, 6.695, 16.882], [8.026, 7.117, 15.031], [5.168, 8.126, 14.519], [1.752, 2.231, 21.889], [5.247, 7.479, 21.884], [1.602, 6.244, 17.887], [3.124, 9.665, 13.119], [6.994, 6.332, 21.451], [1.946, 3.319, 13.412], [6.992, 5.078, 19.866], [5.26, 8.056, 16.668], [8.747, 8.92, 20.358], [0.001, 1.08, 21.462], [7.846, 4.542, 15.848], [6.644, 6.817, 17.235], [7.052, 8.06, 13.613], [7.003, 2.553, 20.068], [8.742, 7.482, 21.882], [7.04, 9.279, 16.305], [5.586, 3.637, 14.339], [1.745, 8.92, 20.359], [3.494, 7.802, 20.071], [9.409, 1.302, 14.619], [9.066, 1.004, 17.566], [1.746, 5.04, 21.832], [8.75, 2.232, 21.888], [8.901, 6.283, 18.068], [10.495, 6.334, 21.455], [7.931, 9.767, 13.661], [3.462, 8.689, 14.45], [10.336, 6.566, 15.972], [6.438, 4.517, 13.527], [3.311, 9.249, 16.136], [2.46, 3.604, 14.871], [9.591, 6.819, 10.375], [2.334, 5.109, 15.324], [10.471, 10.459, 17.955]]}, "structure_after_r2SCAN": {"cell_angstrom": [10.5, 10.5, 27.0], "elements": "O Si O O O Si Si Si Si O O Si O O O O Si O O O O O O Si O Si O O O O O Si O O O O Si O O Si O O Si O Si Si O O O Si Si Si Si O Si Si O Si O O O Si Si O O O O O O O O O O Hf O O O Hf Hf Hf O O O Hf O O O O Hf Hf Hf Hf O Hf Hf O O O O O Hf Hf O O O Hf Hf Hf O O O O O O O Hf O O O O O O O Hf O O Hf Hf Hf O O Hf O O O O Hf O O O O O O Hf O Al O Be O Be O O Al", "tags": "100111011111110000011000110101110111101010111000010100011101000001110001222211122121211111112122112221212221222211121112211212122111221122112212111111111", "positions_angstrom": [[4.57, 7.257, 11.178], [4.524, 10.298, 5.774], [1.972, 4.996, 6.32], [3.263, 10.361, 9.766], [1.62, 4.258, 10.704], [4.135, -0.013, 12.777], [3.104, 3.962, 6.891], [1.804, 5.758, 13.772], [5.567, 8.491, 10.909], [0.712, 8.81, 10.206], [1.7, 7.286, 14.315], [0.025, 10.226, 10.738], [3.649, 1.24, 11.889], [7.495, 3.083, 10.433], [4.598, 0.019, 7.412], [3.506, 0.895, 5.111], [0.924, 6.164, 6.786], [7.426, 4.479, 6.168], [9.435, 8.549, 8.484], [0.449, 5.218, 12.965], [5.362, 9.642, 12.027], [1.912, 10.171, 6.716], [0.801, 6.593, 8.355], [9.848, 1.529, 6.119], [3.042, 5.83, 12.751], [8.135, 6.676, 11.126], [3.828, 8.836, 5.55], [8.025, 1.277, 12.206], [4.62, 3.964, 6.224], [9.874, 3.193, 11.683], [4.237, 4.658, 10.787], [10.462, 7.645, 9.326], [3.237, 8.404, 8.069], [4.624, 0.445, 14.224], [8.385, 6.46, 12.687], [5.737, 5.601, 12.832], [2.738, 1.141, 10.567], [7.57, 10.186, 7.368], [7.739, 3.816, 13.0], [2.565, 8.672, 6.595], [10.021, 10.096, 12.262], [9.697, 3.078, 6.525], [8.29, 2.815, 11.83], [7.094, 7.989, 11.272], [4.428, 5.805, 11.917], [2.15, 1.126, 5.994], [9.974, 0.565, 7.432], [9.91, 5.659, 6.402], [6.497, 2.114, 6.755], [3.042, 4.031, 9.89], [7.138, 0.727, 6.184], [8.792, 0.187, 13.167], [8.919, 4.444, 6.874], [8.658, 4.427, 8.492], [4.135, 9.626, 8.697], [7.334, 4.321, 9.411], [5.465, 9.024, 9.406], [0.824, 3.806, 12.077], [6.092, 4.233, 8.37], [1.144, 0.914, 10.7], [2.488, 2.455, 6.89], [8.942, 10.105, 8.25], [6.124, 3.7, 6.826], [1.508, 7.546, 6.112], [8.492, 1.073, 5.339], [7.202, 5.657, 10.299], [9.212, 0.118, 9.794], [1.142, 0.456, 17.377], [3.309, 4.565, 8.356], [6.03, 0.002, 5.238], [0.724, 1.404, 5.262], [3.12, 2.436, 9.708], [3.114, 2.035, 19.79], [4.864, 3.152, 20.071], [-0.383, 4.562, 19.589], [4.857, 4.523, 21.54], [1.293, 3.36, 17.942], [6.632, -0.302, 17.425], [6.783, 4.549, 17.464], [6.617, 0.569, 21.18], [6.615, 9.812, 19.598], [8.089, 8.719, 18.076], [1.363, 9.772, 21.552], [4.833, 1.959, 15.48], [6.611, 7.286, 19.781], [6.716, 1.452, 16.17], [1.633, 8.5, 18.048], [10.114, 8.606, 16.55], [1.298, 7.358, 16.463], [2.884, -0.36, 17.554], [-0.332, 4.598, 17.434], [8.611, 2.058, 16.057], [3.102, 4.563, 19.589], [8.888, 5.047, 14.411], [8.368, 3.15, 20.074], [8.361, 4.525, 21.541], [9.956, 3.597, 15.577], [4.882, 3.683, 17.627], [8.369, 9.773, 21.55], [4.864, 9.773, 21.554], [4.862, 8.403, 20.081], [2.906, 4.378, 17.239], [3.111, 9.811, 19.597], [4.622, 0.63, 17.189], [-0.384, 2.036, 19.791], [3.108, 5.814, 21.174], [1.365, 3.153, 20.077], [8.384, 7.425, 16.633], [-0.384, 9.813, 19.593], [10.11, 7.287, 19.784], [4.868, 1.716, 21.6], [1.357, 6.966, 21.604], [8.455, 3.244, 17.908], [4.874, 8.755, 17.971], [2.978, 2.738, 15.802], [3.116, 0.566, 21.18], [3.42, 6.283, 16.621], [7.623, 6.605, 14.909], [4.798, 7.794, 14.27], [1.367, 1.715, 21.608], [4.862, 6.963, 21.602], [1.253, 5.806, 17.663], [2.901, 9.463, 12.885], [6.609, 5.816, 21.17], [1.688, 2.98, 13.139], [6.607, 4.562, 19.585], [4.876, 7.594, 16.387], [8.362, 8.404, 20.077], [-0.384, 0.564, 21.181], [7.521, 4.088, 15.606], [6.213, 6.353, 17.034], [6.803, 7.806, 13.613], [6.618, 2.037, 19.787], [8.358, 6.966, 21.601], [6.685, 8.806, 15.936], [5.3, 3.278, 14.155], [1.36, 8.404, 20.078], [3.11, 7.286, 19.79], [9.224, 0.996, 14.482], [8.721, 0.515, 17.35], [1.361, 4.524, 21.551], [8.366, 1.716, 21.607], [8.524, 5.822, 17.808], [10.11, 5.818, 21.174], [7.863, 9.418, 13.529], [3.103, 8.396, 14.182], [10.02, 6.18, 15.746], [6.191, 4.185, 13.406], [2.955, 8.855, 15.888], [2.129, 3.277, 14.602], [9.535, 6.804, 10.352], [1.996, 4.791, 15.036], [10.17, 10.033, 17.703]]}, "run_times": ["melt and quench of 2 cells with the learned potential PET-MAD, 64 runs (153 atoms): 2,022 to 5,559 s each on 4 vCPUs (AMD EPYC, Intel Xeon).", "r²SCAN relaxation, 128 runs (153 atoms): 87 to 717 s each on 16 vCPUs (AMD EPYC, Intel Xeon).", "HSE06 single point, 4 runs (153 atoms): 352 to 826 s each on 16 vCPUs (AMD EPYC, Intel Xeon)."]}